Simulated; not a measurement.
{"material": "W(110) on VC(110) (rock salt structure)", "family": "metal films on conducting carbides and nitrides", "design": {"metal": "W(110)", "substrate": "VC(110)"}, "interface": "W(110) on VC(110) (rock salt structure)", "metal_structure": "bcc", "model": "A clean film on a clean face, at 0 K. It is strained to a common cell with at least six of its atoms to a layer, and never to a smaller one or a multiple of that, even where the two lattices match, so it usually meets the face at many different sites. The work of adhesion is the work to part them, or twice the metal's surface energy if that is less. The contact angle follows from it by the Young–Dupré equation.", "method": "r²SCAN+rVV10 with PAW at 450 eV, in the DFT code. The learned potential PET-MAD searched for the face's reconstruction and the film's placing, and DFT relaxed the lowest that it found, with the ceramic's lower half held and the film's outer layers rigid. There is no dipole correction. The ceramic's surface energy is that of the lowest reconstruction that PET-MAD found in short searches of the face's smallest cell and of larger ones, by r²SCAN+rVV10, with its own PAW datasets and a smooth cutoff centred on 390 eV. It was relaxed on the slab's top, and the underside's share was taken off, so that the value is for a slab with it on both faces. A longer search might lower it. Each material's crystal, the ceramic's surface energy, the metal's and an insulator's band edges were calculated once beforehand, and aren't among this design's timed runs. The crystals and edges are from the DFT code, and a surface energy whose method isn't given above is from the DFT code.", "check_against_measurements": {"summary": "The work of adhesion was compared with published wetting, mostly read at second hand (Samsonov 1980, Xiao 1996, Nicholas 1998, Frage 2002, and others). Nearly all is of liquid drops, whose works were divided by 0.78, the median ratio of the liquids' measured tensions to the calculated surface energies. Only six pairs on these crystals were scored, too few for a verdict. Changes between Ag, Cu, Co and Ni on TiN were 0.89 J/m² off, against 1.68 for predicting none. The one change of substrate was 2.7 J/m² off, against a single doubtful angle for Co on ZrN, so the least change is supported only for a change of metal. On TiN and TiC, Ag, Cu, Co and Sn came out 0.5 to 1.2 J/m² too high. Pairs that reacted in the laboratory or were disputed were left out, though some are allowed here, such as Co on TiC. The angle was not scored, and the height is unchecked. Those six are all on the rock salt structure. Two that were found later, Cu on Mo₂C and Ag on Ti₂SnC, were missed by 0.1 and 0.2 J/m². The second was calculated to wet fully, so its value is just twice silver's surface energy. The other structures are unchecked, as are films of Sb, Bi and compounds.", "properties": {"work of adhesion": {"bar": "missed, with an error in a change of 1.30 J/m² where at most 0.45 was allowed, on 4 independent changes where 8 were needed", "least_change_taken_as_resolved": "1.5 J/m²"}}}, "caution": "Some of these results are doubtful; see the notes after them.", "work_of_adhesion_J_per_m2": null, "work_to_part_J_per_m2": null, "work_to_part_before_sides_relax_J_per_m2": null, "work_to_part_by_PET_MAD_J_per_m2": null, "given_back_as_sides_relax_J_per_m2": null, "contact_angle_degrees": null, "metal_surface_energy_J_per_m2": 3.91, "ceramic_surface_energy_mean_of_both_faces_J_per_m2": 3.3, "first_layer_above_highest_ceramic_atom_angstrom": 1.52, "first_layer_to_nearest_ceramic_atom": {"W–C": {"least_angstrom": 2.07, "mean_angstrom": 2.23, "film_atoms": 7, "film_atoms_near_the_least": 6, "near_means_within_angstrom": 0.35}, "W–V": {"least_angstrom": 2.54, "mean_angstrom": 2.66, "film_atoms": 7, "film_atoms_near_the_least": 6, "near_means_within_angstrom": 0.35}}, "in_the_top_angstrom_of_a_cell_of_the_bare_face": "1 C and 1 V, for the reconstruction under the film", "area_angstrom2": 48.4, "film_principal_strains": [0.0374, -0.0561], "angle_as_laid_between_film_shortest_in_plane_bond_and_face_shortest_repeat_degrees": 25.2, "k_mesh": [5, 3, 1], "structure_relaxed_by_PET_MAD": {"cell_angstrom": [[2.926, 4.138, 0.0], [-8.779, 4.138, 0.0], [0.0, 0.0, 27.199]], "elements": ["C", "C", "C", "C", "V", "V", "V", "V", "C", "C", "C", "C", "V", "V", "V", "V", "C", "C", "C", "C", "V", "V", "V", "V", "C", "C", "C", "C", "V", "V", "V", "V", "C", "C", "C", "C", "V", "V", "V", "V", "C", "C", "C", "C", "V", "V", "V", "V", "W", "W", "W", "W", "W", "W", "W", "W", "W", "W", "W", "W", "W", "W", "W", "W", "W", "W", "W", "W", "W", "W", "W", "W", "W", "W", "W", "W"], "positions_angstrom": [[-5.851, 6.21, 5.5], [-2.925, 6.21, 5.5], [0.002, 2.072, 5.5], [-2.925, 2.072, 5.5], [-5.851, 4.139, 5.727], [-2.925, 4.139, 5.727], [-8.777, 4.139, 5.727], [0.001, 4.139, 5.727], [-4.389, 4.14, 6.979], [-1.462, 4.14, 6.979], [-7.315, 4.14, 6.979], [1.464, 4.14, 6.979], [-4.388, 6.209, 6.954], [-4.388, 2.07, 6.954], [-7.314, 6.209, 6.954], [-1.462, 2.07, 6.954], [-5.852, 6.207, 8.469], [-2.926, 6.207, 8.469], [-0.0, 2.069, 8.469], [-2.926, 2.069, 8.469], [-5.852, 4.138, 8.469], [-2.926, 4.138, 8.469], [0.0, 0.0, 8.469], [0.0, 4.138, 8.469], [-4.396, 4.137, 9.962], [-1.476, 4.137, 9.944], [-7.299, 4.14, 9.943], [1.468, 4.14, 9.943], [-4.405, 6.225, 9.911], [-4.377, 2.052, 9.904], [1.459, 2.048, 9.939], [-1.46, 2.1, 9.942], [-5.862, 6.202, 11.4], [-2.934, 6.203, 11.364], [0.0, 2.073, 11.432], [-2.916, 2.075, 11.398], [-5.838, 4.14, 11.448], [-2.99, 4.137, 11.414], [-8.768, 4.139, 11.372], [0.018, 4.142, 11.348], [-4.37, 4.134, 12.969], [-1.407, 4.323, 13.37], [-7.371, 4.008, 13.32], [1.468, 4.139, 12.869], [-4.387, 6.173, 12.661], [-4.406, 2.093, 12.644], [-7.312, 6.33, 12.736], [-1.465, 1.936, 12.739], [-4.866, 9.473, 15.006], [-6.921, 11.276, 15.012], [-9.006, 13.05, 14.695], [-11.141, 14.924, 14.999], [-4.426, 12.439, 14.954], [-9.388, 9.993, 15.01], [-11.492, 11.913, 14.613], [-5.052, 8.013, 17.242], [-7.142, 9.792, 17.268], [-9.239, 11.592, 17.17], [-11.308, 13.317, 17.163], [-4.635, 10.962, 17.26], [-6.725, 12.754, 17.241], [-8.81, 14.531, 17.111], [-4.84, 9.495, 19.464], [-6.93, 11.269, 19.464], [-9.021, 13.042, 19.464], [-11.111, 14.816, 19.464], [-4.422, 12.451, 19.464], [-9.439, 10.086, 19.464], [-11.529, 11.86, 19.464], [-5.049, 8.017, 21.699], [-7.14, 9.791, 21.699], [-9.23, 11.564, 21.699], [-11.32, 13.338, 21.699], [-4.631, 10.973, 21.699], [-6.721, 12.747, 21.699], [-8.812, 14.52, 21.699]]}, "structure_relaxed_by_DFT": {"cell_angstrom": [[2.926, 4.138, 0.0], [-8.779, 4.138, 0.0], [0.0, 0.0, 27.199]], "elements": ["C", "C", "C", "C", "V", "V", "V", "V", "C", "C", "C", "C", "V", "V", "V", "V", "C", "C", "C", "C", "V", "V", "V", "V", "C", "C", "C", "C", "V", "V", "V", "V", "C", "C", "C", "C", "V", "V", "V", "V", "C", "C", "C", "C", "V", "V", "V", "V", "W", "W", "W", "W", "W", "W", "W", "W", "W", "W", "W", "W", "W", "W", "W", "W", "W", "W", "W", "W", "W", "W", "W", "W", "W", "W", "W", "W"], "positions_angstrom": [[-5.851, 6.21, 5.5], [-2.925, 6.21, 5.5], [0.002, 2.072, 5.5], [-2.925, 2.072, 5.5], [-5.851, 4.139, 5.727], [-2.925, 4.139, 5.727], [-8.777, 4.139, 5.727], [0.001, 4.139, 5.727], [-4.389, 4.14, 6.979], [-1.462, 4.14, 6.979], [-7.315, 4.14, 6.979], [1.464, 4.14, 6.979], [-4.388, 6.209, 6.954], [-4.388, 2.07, 6.954], [-7.314, 6.209, 6.954], [-1.462, 2.07, 6.954], [-5.852, 6.207, 8.469], [-2.926, 6.207, 8.469], [0.0, 2.069, 8.469], [-2.926, 2.069, 8.469], [-5.852, 4.138, 8.469], [-2.926, 4.138, 8.469], [0.0, 0.0, 8.469], [0.0, 4.138, 8.469], [-4.391, 4.141, 9.947], [-1.473, 4.14, 9.926], [-7.306, 4.143, 9.926], [1.465, 4.142, 9.929], [-4.404, 6.236, 9.909], [-4.377, 2.049, 9.909], [1.465, 2.043, 9.933], [-1.466, 2.106, 9.934], [-5.855, 6.208, 11.392], [-2.929, 6.206, 11.356], [-0.001, 2.075, 11.43], [-2.927, 2.073, 11.394], [-5.843, 4.136, 11.417], [-2.953, 4.14, 11.413], [-8.769, 4.152, 11.362], [0.002, 4.132, 11.349], [-4.389, 4.14, 12.946], [-1.434, 4.273, 13.364], [-7.355, 4.028, 13.339], [1.461, 4.144, 12.82], [-4.375, 6.169, 12.657], [-4.413, 2.109, 12.655], [-7.294, 6.317, 12.714], [-1.486, 1.968, 12.714], [-4.85, 9.464, 15.006], [-6.888, 11.25, 15.012], [-8.991, 13.017, 14.661], [-11.153, 14.89, 14.994], [-4.406, 12.426, 14.886], [-9.355, 9.969, 14.998], [-11.511, 11.847, 14.636], [-5.039, 7.989, 17.194], [-7.123, 9.769, 17.23], [-9.22, 11.571, 17.123], [-11.297, 13.289, 17.117], [-4.614, 10.95, 17.226], [-6.698, 12.732, 17.194], [-8.794, 14.501, 17.076], [-4.825, 9.474, 19.422], [-6.915, 11.248, 19.422], [-9.005, 13.022, 19.422], [-11.095, 14.795, 19.422], [-4.407, 12.43, 19.422], [-9.423, 10.066, 19.422], [-11.513, 11.839, 19.422], [-5.034, 7.996, 21.658], [-7.124, 9.77, 21.658], [-9.214, 11.544, 21.658], [-11.304, 13.317, 21.658], [-4.616, 10.952, 21.658], [-6.706, 12.726, 21.658], [-8.796, 14.5, 21.658]]}, "notes_on_the_results": {"warnings": ["The ceramic's top, from which the height is taken, is at its highest C, and 0.47 Å above the bare face's. Of the atoms in its outer 1 Å, 2 of 4 C have risen by 0.45 to 0.47 Å. The rest have kept their heights within 0.1 Å.", "The film wasn't laid on the reconstruction whose surface energy is given, but on a costlier one. On the lower one its height, its structure and any barrier could differ a good deal."], "why_null": "Values of work_of_adhesion_J_per_m2, work_to_part_J_per_m2, work_to_part_before_sides_relax_J_per_m2, work_to_part_by_PET_MAD_J_per_m2, given_back_as_sides_relax_J_per_m2 and contact_angle_degrees that aren't known to be sound are left out."}, "run_times": ["search of a film's placings with PET-MAD (76 atoms): 55 s on 16 vCPUs (AMD EPYC).", "r²SCAN+rVV10 relaxation of a slab, 5 runs (28 to 76 atoms): 27 to 477 s each on 16 vCPUs (AMD EPYC, Intel Xeon)."]}